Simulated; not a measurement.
{"formula": "CoNi2InN", "space_group": "P4/mmm", "property": "relaxed structure and formation energy", "method": {"name": "r²SCAN", "program": "dft", "known_error": "On magnetic metals in our tests, it missed measured formation enthalpies by 0.08 eV per atom and volumes by 2% on average. Its competing phases and elements may have used any of our builds. Put on one zero, their energies agreed within 0.13 meV per atom in nine of ten, but about one magnetic run in fifty ended in another state."}, "notes": ["A learned potential took the relaxation's first steps, and DFT finished it. No distortion of lower symmetry was looked for, except any that an order of spins or orbitals brings, so the crystal may be unstable against one.", "The hull is built from a list of measured and predicted phases of these elements, in the same method. Most of those were relaxed by a learned potential and then loosely by DFT, which in a few left the potential's cell as it was.", "In our tests the cohesive energies of 22 transition metals missed by 0.4 eV per atom on average, and a compound carries its elements' errors in proportion.", "The states at the Fermi level are averaged over about 0.1 eV.", "Our list of phases has no other structure of this formula, so none was compared.", "r²SCAN can give a metal moments that are too large, or that the real one lacks, and can choose the wrong order.", "r²SCAN puts the magnetic metals Cr, Fe and Co too low in energy beside many of their compounds, so this crystal's energy above the hull may be too high."], "caution": "Some of these results are doubtful; see the notes after them.", "values": {"formation_energy_eV_per_atom": -0.073, "energy_above_hull_meV_per_atom": 42, "cohesive_energy_eV_per_atom": 4.32, "band_gap_eV": 0.0, "states_at_fermi_level_per_eV_per_atom": 0.53, "unenhanced_sommerfeld_coefficient_mJ_per_K2_per_mol_of_atoms": 1.26, "density_g_per_cm3": 8.97, "volume_Å3_per_atom": 11.29, "magnetic_order": "ferromagnetic", "kind_of_order_is_decided_in_this_method": false, "net_moment_μB_per_formula_unit": 1.3, "dimensions_of_bonding": 3, "is_polar": false, "nearest_neighbours_Å": {"Co–N": 1.88, "Ni–N": 1.94, "Ni–In": 2.7}, "neighbours": {"Co": "2 N at 1.88 Å (180° apart), 8 Ni at 2.70 Å and 4 In at 2.74 Å", "Ni": "2 N at 1.94 Å (180° apart), 4 Co at 2.70 Å, 4 In at 2.70 Å and 4 Ni at 2.74 Å", "In": "8 Ni at 2.70 Å and 4 Co at 2.74 Å [cuboctahedron]", "N": "2 Co at 1.88 Å and 4 Ni at 1.94 Å [NCo₂Ni₄ octahedron]"}, "shortest_distances_of_other_pairs_Å": {"Co–Co": 3.76, "In–In": 3.76}, "lowest_mixture_of_other_formulas": [{"formula": "Ni3InN", "space_group": "Pm-3m", "share_of_atoms": 0.5, "formation_energy_eV_per_atom": -0.138, "structure_is_from": "the Materials Project"}, {"formula": "NiIn", "space_group": "P6/mmm", "share_of_atoms": 0.2, "formation_energy_eV_per_atom": -0.222, "structure_is_from": "the Materials Project"}, {"formula": "Co", "share_of_atoms": 0.2}, {"formula": "N2", "space_group": "Pa-3", "share_of_atoms": 0.1, "formation_energy_eV_per_atom": -0.016, "structure_is_from": "the Materials Project"}], "energy_above_that_mixture_meV_per_atom": 42}, "structure": {"cell": {"a": 3.876, "c": 3.76}, "sites": [["Co", "1a", 0, 0, 0], ["Ni", "2e", 0, 0.5, 0.5], ["In", "1c", 0.5, 0.5, 0], ["N", "1b", 0, 0, 0.5]], "relaxed_in": "r²SCAN", "before_relaxation": {"source": "a calculated one from the Alexandria database", "space_group": "P4/mmm", "cell": {"a": 3.902, "c": 3.793}, "sites": [["Co", "1a", 0, 0, 0], ["Ni", "2e", 0, 0.5, 0.5], ["In", "1c", 0.5, 0.5, 0], ["N", "1b", 0, 0, 0.5]]}}, "notes_on_the_results": {"notes": ["The formation energy is relative to ferromagnetic fcc Co (lower in r²SCAN than its usual form), ferromagnetic fcc Ni, tetragonal In and N₂ molecules.", "The magnetic order is undecided, since the lowest states are too close to rank with confidence."]}, "run_times": {"relaxation_and_ground_state": ["The learned potential PET-OMat, first guess at the structure, which DFT may not use (5 atoms): 10 s on 4 vCPUs (AMD EPYC).", "r²SCAN single point, 10 runs: from 7 s (5 atoms, 768 k-points, light settings) to 27 s (10 atoms, 384 k-points, spin-polarised, light settings) on 4 vCPUs (AMD EPYC), summing to 2.8 min.", "r²SCAN single point, 3 runs (spin-polarised): from 17 s (20 atoms, 192 k-points, light settings) to 29 s (20 atoms, 448 k-points) on 16 vCPUs (AMD EPYC), summing to 64 s.", "r²SCAN relaxation (5 atoms, 640 k-points, spin-polarised, 5 steps): 19 s on 4 vCPUs (AMD EPYC).", "r²SCAN relaxation, 5 runs (spin-polarised): from 10 s (10 atoms, 320 k-points, 5 steps) to 92 s (20 atoms, 160 k-points, 11 steps) on 16 vCPUs (AMD EPYC), summing to 2.5 min.", "r²SCAN single point with band energies (5 atoms, 1,792 k-points, bands at 322 k-points, spin-polarised): 10 s on 16 vCPUs (AMD EPYC).", "Together these used 74 vCPU-minutes."]}}